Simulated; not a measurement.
{"formula": "Cs3Na2UCl9", "space_group": "P-3m1", "property": "magnetic ordering temperature, exchange couplings and magnons", "method": {"name": "r²SCAN+U (U = 1 eV on uranium) fit to collinear orders' energies, with a classical Monte Carlo", "program": "The DFT code and UppASD 6.0.2", "known_error": "Our tests had too few crystals with such spins to give its error."}, "notes": ["These values belong to the calculated collinear order, which may well not be the real one, and another order would have others.", "The couplings are from the energies of collinear orders, with the relaxed crystal held. 6 runs were made, in cells of up to 30 atoms. The k-meshes have 9 to 12 points. The order's distortion, which is averaged out of the structure, is left out of these runs too. It lowers the calculated order, so the model can understate that order's stability and its ordering temperature.", "The remaining notes are on the crystal's structure and ground state.", "The ground state's moments on uranium are the spins alone, without the orbital moments that spin–orbit coupling brings. The real moments on uranium, and their order, may be quite different, or they may vanish.", "In our tests on UO₂, CeO₂ and CeF₃, the gap in r²SCAN+U was about 1 to 3 eV too narrow (against the measured gaps in Chen and Kaltsoyannis, J. Phys. Chem. C 126, 11426, 2022; Lukens et al., Chemical Science, 2023; and Itoh et al., Journal of Luminescence, 2009).", "With spin–orbit coupling a gap in r²SCAN+U is usually too narrow, so it needn't be nearer the real one than the gap without.", "r²SCAN+U can choose the wrong magnetic order, or give one to a crystal that really has none."], "caution": "Some of these results are doubtful; see the notes after them.", "values": {"curie_temperature_K": null}, "structure": {"cell": {"a": 7.661, "c": 9.554}, "sites": [["Cs", "1a", 0, 0, 0], ["Cs", "2d", "1/3", "2/3", 0.2784], ["Na", "2d", "1/3", "2/3", 0.8507], ["U", "1b", 0, 0, 0.5], ["Cl", "3e", 0.5, 0, 0], ["Cl", "6i", 0.1625, 0.8375, 0.6577]], "relaxed_in": "r²SCAN+U (U = 1 eV on uranium)", "starting_structure": "a calculated one from the Alexandria database"}, "ground_state": {"method": "r²SCAN+U", "program": "dft", "energy_above_hull_meV_per_atom": 25, "magnetic_order": "ferromagnetic", "kind_of_order_is_decided_in_this_method": false}, "notes_on_the_results": {"notes": ["The fit is too poor for any of the figures below to be given as a value. Such a misfit comes from couplings of more than two spins, from orbitals that are filled differently in different orders, or from longer couplings than could be fitted.", "They are fitted to E = −Σ J e·e over pairs of unit vectors, so a positive J favours parallel spins. There are 2 couplings, out to 9.6 Å, which take in those of longer bonds. Of the couplings, 1 is too small to tell from none, and taken as none. The fit misses the energies by 0.00 meV per spin, where those energies span 0.01 meV per spin. The spins are U 2.0 μB, by the orders' net moments. Spin–orbit coupling is left out, and the functional describes the f moments of U badly, so what follows may be far from the truth.", "No coupling reaches 0.01 meV, so its spins are as good as free, and there are no values.", "The remaining notes are on the crystal's structure and ground state.", "The magnetic order is undecided, since the lowest states are too close to rank with confidence. The spins lie 7.7 Å or more apart and hardly couple, so they would be paramagnetic at all but the lowest temperatures.", "The gap depends on the order: in r²SCAN+U and on the same k-points, another state, with opposed spins and no net moment, has a gap that is 0.05 eV wider.", "An order of the f orbitals shifts atoms by up to 0.01 Å, which is averaged out in the structure that is given."]}, "run_times": {"this_property": ["r²SCAN+U single point, 4 runs (30 atoms, 12 k-points, spin-polarised): 39 s to 1.8 min each on 16 vCPUs (Intel Xeon), summing to 4.8 min.", "r²SCAN+U single point, 2 runs (30 atoms, 9 k-points, spin-polarised): 92 s to 2.1 min each on 4 vCPUs (Intel Xeon).", "Together these used 91 vCPU-minutes."]}}